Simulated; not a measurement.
{"formula": "C26H28Cl2CuN4Se4", "space_group": "P-1", "property": "effective masses", "method": {"name": "r²SCAN+rVV10 without spin–orbit coupling or phonons, as the bare bands' conductivity masses, averaged over each edge's carriers at 300 K", "program": "The DFT code and BoltzTraP2 26.3.1"}, "notes": ["A carrier's mass is the harmonic mean over directions.", "The distance to the next band is the least at one k-point, among the states within 0.1 eV of the edge.", "The moments are held in their order, which a real crystal may have lost at 300 K. Another order, even of nearly the same energy, can halve or double a heavy mass.", "Values are capped at 50 mₑ. A heavier mass is only rough, and the interpolation's noise can make it far too light.", "The remaining notes are on the crystal's structure and ground state.", "r²SCAN binds monovalent Cu in halides too weakly against divalent Cu and the metal, by 0.3 to 0.5 eV for each Cu atom in our tests against measurement. So it makes the real CuCl, CuBr and CuI unstable, and halides with less Cu too stable.", "Without a U, the gap in r²SCAN+rVV10 of a compound with moments on an open d shell can be several times too narrow.", "r²SCAN+rVV10 can choose the wrong magnetic order, or give one to a crystal that really has none."], "caution": "Some of these results are doubtful; see the notes after them.", "values": {"electron_mass_mₑ": "over 50", "electron_masses_by_direction_mₑ": {"along b": "over 50", "at 18° from the normal to the bc plane": "over 50", "at 7° from the normal to the ab plane": "over 50"}, "electron_density_of_states_mass_mₑ": 11, "effective_density_of_conduction_states_at_300_K_per_cm3": 9.6e+20, "distance_to_the_next_conduction_band_of_its_spin_eV": 1.13, "hole_mass_mₑ": 16, "hole_masses_by_direction_mₑ": {"at 7° from [111]": 8.0, "at 23° from [01−1]": 23, "at 21° from the normal to the bc plane": 39}, "hole_density_of_states_mass_mₑ": 9.2, "effective_density_of_valence_states_at_300_K_per_cm3": 7e+20, "distance_to_the_next_valence_band_of_its_spin_eV": 0.0}, "structure": {"cell": {"a": 8.041, "b": 8.545, "c": 11.649, "alpha": 88.51, "beta": 79.91, "gamma": 62.8}, "sites": [["N", "2i", 0.1117, 0.155, 0.9409], ["N", "2i", 0.3918, 0.3595, 0.515], ["H", "2i", 0.0701, 0.6519, 0.367], ["H", "2i", 0.1084, 0.1113, 0.7686], ["H", "2i", 0.113, 0.5471, 0.5658], ["H", "2i", 0.1621, 0.9206, 0.3434], ["H", "2i", 0.2528, 0.3088, 0.6948], ["H", "2i", 0.2596, 0.4187, 0.051], ["H", "2i", 0.2565, 0.1667, 0.385], ["H", "2i", 0.3294, 0.4643, 0.8414], ["H", "2i", 0.3499, 0.5135, 0.2011], ["H", "2i", 0.4025, 0.7687, 0.3458], ["H", "2i", 0.3479, 0.727, 0.7576], ["H", "2i", 0.4138, 0.9444, 0.1522], ["H", "2i", 0.4223, 0.1469, 0.172], ["H", "2i", 0.4926, 0.002, 0.3526], ["Cu", "1a", 0, 0, 0], ["C", "2i", 0.1512, 0.2385, 0.0193], ["C", "2i", 0.1449, 0.1822, 0.8274], ["C", "2i", 0.2054, 0.5468, 0.3806], ["C", "2i", 0.2229, 0.2925, 0.7875], ["C", "2i", 0.23, 0.3512, 0.9863], ["C", "2i", 0.229, 0.4884, 0.4915], ["C", "2i", 0.2676, 0.3771, 0.8685], ["C", "2i", 0.2902, 0.9012, 0.3744], ["C", "2i", 0.3501, 0.0414, 0.3347], ["C", "2i", 0.3515, 0.068, 0.2052], ["C", "2i", 0.3601, 0.4696, 0.2892], ["C", "2i", 0.4627, 0.7134, 0.5731], ["C", "2i", 0.47, 0.6631, 0.6878], ["Se", "2i", 0.0858, 0.1994, 0.1799], ["Se", "2i", 0.2276, 0.9006, 0.544], ["Cl", "2i", 0.2964, 0.7651, 0.9942]], "relaxed_in": "r²SCAN+rVV10", "starting_structure": "a measured one from the Crystallography Open Database"}, "ground_state": {"method": "r²SCAN+rVV10", "program": "dft", "energy_above_hull_meV_per_atom": 229, "magnetic_order": "antiferromagnetic"}, "notes_on_the_results": {"notes": ["Electrons: 65 mₑ along b, 1500 at 18° from the normal to the bc plane and 3700 at 7° from the normal to the ab plane, with a harmonic mean of 180. Their density-of-states mass, with all bands and valleys, is 11.3 mₑ. At the edge's own wavevector, the next band of its spin lies 1.23 eV higher. Among the states within 0.1 eV of the edge, that vertical distance falls to about 1.13 eV.", "The gap of these bands, 1.45 eV, is well under HSE06's, 2.81, but HSE06 can overstate the gaps of such compounds, so either may be the nearer.", "The magnetic cell is twice as large as the crystal's primitive cell. That folds the bands, so the next band can be the same one, brought from another wavevector.", "The interpolation failed our checks on a uniform k-mesh of 48 points, so these masses are from one of 105, with any finer points near the band edges.", "The remaining notes are on the crystal's structure and ground state.", "Its volume ends 5% smaller than in the measured structure from which it began. The calculation leaves out thermal and zero-point expansion.", "The spins lie 8.0 Å or more apart and hardly couple, so they would be paramagnetic at all but the lowest temperatures."], "on_the_method": {"known_error": "We have no test on magnets or on crystals of molecules or on bands as narrow as its electrons' and holes', whose masses depend strongly on the functional, and whose real carriers often hop as small polarons."}}, "run_times": {"this_property": ["r²SCAN+rVV10 single point with band energies, 17 runs (130 atoms, 40 k-points, spin-polarised): from 55 s (bands at 1 k-point) to 21 min (bands at 245 k-points) on 16 vCPUs, summing to 2.6 h.", "BoltzTraP2, band interpolation and Boltzmann transport, 2 runs (130 atoms, 16 bands): 3 s (114 irreducible k-points) and 7 s (913 irreducible k-points) on 4 vCPUs.", "Together these used 42 vCPU-hours."]}}